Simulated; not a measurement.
{"step": "CH2N* → CH2* + N*", "face": "Rh(111)", "about": "Part of a network of reactions for the thermal atomic layer deposition of Rh on itself. The slab was cut from the crystal at rev-vdW-DF2's lattice (a = 3.811 Å), and is 6.6 Å thick, with its lowest 50% of atoms held. In rev-vdW-DF2's tests of this slab with Cl, CO and an adatom, a finer k-mesh than the energies' moved an energy of adsorption by up to 0.01 eV (0.6%), a wider cell (where the site was the same) by 0.04 eV (2.1%), and more held layers by 0.06 eV (3.0%), where the percentages are of those energies' mean size. The clean slab has no moment in rev-vdW-DF2, but r²SCAN+rVV10 has a magnetic state that is 3 meV an atom lower, which isn't used.", "method": "Plane-wave PAW DFT in our DFT code. rev-vdW-DF2 made the structures and vibrations, from starts that learned potentials proposed, and r²SCAN+rVV10, optB88-vdW and RPBE are single points on those structures. optB88-vdW is close kin to rev-vdW-DF2, so their agreement shows little, and RPBE has no dispersion, so it binds large fragments too weakly. A star marks what is adsorbed. Each fragment is alone in its cell on a clean face, where a film that grows is crowded and rough. Energies are electronic, with no zero-point energy unless they say so. The slab is Rh64, with its lowest 32 atoms held, in a cell of 1.01 nm² by 22.5 Å, with a dipole correction. Its k-mesh is 2×2 shifted for structures and 3×3 shifted for energies, which are extrapolated from a Gaussian smearing of 0.2 eV. Each energy had a search for lower electronic states. rev-vdW-DF2's also tested for a magnet, and the other methods have spin only where it found one. Wavenumbers are with the slab held still, so by the reduced mass the stretch of a bond to one of its atoms is too low, by up to about half where that atom is much the lighter. Reactants and products are each at their lowest found, and apart, from runs that aren't among those timed here. Atoms count as bonded within 1.22 times the sum of their covalent radii plus 0.1 Å, and hollows of different stacking aren't told apart.", "search": "The learned potential PET-MAD began 18 scans and 40 guesses with the bonds half made, and refined the lowest, which it also tried at 24 other places. Another learned potential climbed from 32 copies of the lowest tops. DFT tried 3 of the lowest paths, and a lower one may exist. Moves between sites and conformers are taken to be faster than the step. One calculator jumped between all these structures, which is the likely cause of any warning on its trajectory's energy.", "known_errors": ["Against 15 barriers of small molecules on Ru, Rh, Ir and NiAl, derived from measurements (three are those of functionals that match molecular beams, one of them RPBE), the mean absolute error was 0.41 eV (46% of the mean size) in rev-vdW-DF2, 0.50 (55%) in r²SCAN+rVV10, 0.35 (39%) in optB88-vdW and 0.16 (18%) in RPBE. On average rev-vdW-DF2 put the 7 from the gas 0.56 eV (77%) too low, the 5 splittings on the surface 0.29 eV (31%) too low and the 3 recombinations 0.28 eV (22%) too high. In rev-vdW-DF2, 29 differences between them of over 0.2 eV (0.87 on average) were 58% off, and 86% had the right sign. So rev-vdW-DF2 missed our pass mark (0.2 eV and 25%, with differences under 50% off and 85% right in sign). RPBE met it. Trends between faces are barely tested. No measured case had a halogen, a precursor or a large ligand, or was on Mo or a silicide.", "A random 162 steps were searched again on PET-MAD alone, about three times as hard and from another seed. In rev-vdW-DF2 its top was over 0.1 eV lower (about 14% of a typical barrier) in 24, and that much higher in 11. Only 10 of the lower ones were converged saddles that lead to the products, and those were at most 0.5 eV lower.", "As a test of the program alone, VASP made r²SCAN+rVV10 single points on the same structures for 1099 steps of smaller fragments without spin. Its barriers differed from our DFT code's by a mean 0.004 eV (0.6% of their mean size), and by at most 0.03."], "outcome": "The top is a saddle that was converged on DFT's forces, with a negative curvature along its mode. DFT relaxations from its two sides gave the structures before and after it. Those could stop at 0.05 eV/Å, so either may be a shelf and no true minimum.", "top_above_the_reactants_eV": {"rev-vdW-DF2": 1.52, "r²SCAN+rVV10": 1.57, "optB88-vdW": 1.55, "RPBE": 1.55, "range": "0.05 eV, 3% of their mean size (0.05 eV without RPBE)"}, "reaction_energy_eV": {"rev-vdW-DF2": 0.0, "r²SCAN+rVV10": -0.13, "optB88-vdW": 0.1, "RPBE": 0.08, "range": "0.23 eV, of values near zero (0.23 eV without RPBE)", "signs": "differ"}, "rates": {"about": "By transition-state theory, at kT/h over the highest in free energy of the top and the two sides, with no tunnelling, diffusion or count of equivalent paths. Where two fragments meet, a constant is per site, and is to be multiplied by both coverages. The adsorbate's atoms vibrate harmonically on a rigid slab, with imaginary modes and those under 50 cm⁻¹ raised to that, which understates the entropy of what is loosely bound.", "°C": [200, 300, 400], "forward": {"rev-vdW-DF2_zero_point_change_to_the_top_eV": -0.11, "rev-vdW-DF2_prefactor_over_the_top_at_300_°C_per_s": "1.3e+13", "log10_rate_constant_per_s": {"rev-vdW-DF2": [-2.1, 0.6, 2.6], "r²SCAN+rVV10": [-2.6, 0.2, 2.2], "optB88-vdW": [-2.4, 0.4, 2.3], "RPBE": [-2.4, 0.4, 2.3], "range": [0.5, 0.4, 0.4], "range_without_RPBE": [0.5, 0.4, 0.4]}}, "backward": {"rev-vdW-DF2_zero_point_change_to_the_top_eV": 0.03, "rev-vdW-DF2_prefactor_over_the_top_at_300_°C_per_s": "1.5e+13", "log10_rate_constant_per_s": {"rev-vdW-DF2": [-3.5, -0.5, 1.5], "r²SCAN+rVV10": [-5.3, -2.0, 0.3], "optB88-vdW": [-2.7, 0.1, 2.1], "RPBE": [-2.9, 0.0, 2.0], "range": [2.6, 2.1, 1.8], "range_without_RPBE": [2.6, 2.1, 1.8]}}}, "in_rev-vdW-DF2": {"apart": {"CH2N*": "C to 1 Rh; N to 3 Rh", "CH2*": "C to 3 Rh; H to 1 Rh", "N*": "N to 3 Rh"}, "along_the_path": {"before": {"eV_against_the_top_on_the_structures_mesh": -1.49, "parting_C1–N4_Å": 1.36, "bonded": "C to 1 Rh; N to 3 Rh"}, "top": {"eV_against_the_top_on_the_structures_mesh": 0.0, "parting_C1–N4_Å": 1.87, "bonded": "C to 2 Rh; N to 3 Rh"}, "after": {"eV_against_the_top_on_the_structures_mesh": -1.33, "parting_C1–N4_Å": 2.9, "bonded": "C to 3 Rh; H to 1 Rh; N to 3 Rh"}}, "at_the_top": {"bonds_to_the_slab_Å": {"C1–Rh(s)": [2.05, 2.3], "N4–Rh(s)": [1.93, 1.95, 2.02]}, "own_bonds_Å": {"C1–H2": 1.1, "C1–H3": 1.1, "C1–N4": 1.87}, "bader_charge_e": -0.67, "bader_charges_e": {"C1": -0.13, "H2": 0.07, "H3": 0.09, "N4": -0.7}, "work_function_eV": {"clean": 5.43, "with_it": 5.16}, "d_band_centre_of_the_bonded_atoms_when_clean_eV": -1.77, "largest_move_of_a_slab_atom_Å": 0.17, "wavenumbers_cm-1": "506i 131 249 426 482 491 549 735 926 1309 2939 3029", "structure_Å": "C1 0.00 0.00 1.79; H2 -0.48 0.81 2.36; H3 0.45 -0.74 2.46; N4 -1.29 -1.22 1.19; Rh(s) 1.23 0.30 0.17; Rh(s) -1.47 0.35 0.05; Rh(s) -2.80 -2.04 0.13; Rh(s) -0.05 -2.12 0.02"}}, "run_times": ["a search for a fragment's poses with the learned potential PET-MAD (68 atoms): 142 s on 16 vCPUs (AMD EPYC).", "a search for a step's saddles with the learned potential PET-MAD (68 atoms): 1,423 s on 16 vCPUs (AMD EPYC).", "rev-vdW-DF2 search for a saddle and its ends in our DFT code, with the learned potential PET-MAD choosing the steps (68 atoms): 1,068 s on 16 vCPUs (AMD EPYC).", "rev-vdW-DF2 relaxation of a slab in our DFT code (64 atoms): 27 s on 16 vCPUs (AMD EPYC).", "rev-vdW-DF2 single point on a slab in our DFT code, with a search for lower electronic states, 3 runs (64 to 68 atoms): 21 to 376 s each on 16 vCPUs (AMD EPYC).", "r²SCAN+rVV10 single point on a slab in our DFT code, with a search for lower electronic states, 2 runs (64 to 68 atoms): 103 to 202 s each on 16 vCPUs (AMD EPYC).", "optB88-vdW single point on a slab in our DFT code, with a search for lower electronic states, 2 runs (64 to 68 atoms): 43 to 49 s each on 16 vCPUs (AMD EPYC).", "RPBE single point on a slab in our DFT code, with a search for lower electronic states, 2 runs (64 to 68 atoms): 26 to 49 s each on 16 vCPUs (AMD EPYC).", "searches for saddles and their ends with a learned potential, and not DFT (68 atoms): 13 s on one shared H100.", "rev-vdW-DF2 force constants of an adsorbate by finite differences in our DFT code (68 atoms): 560 s on 16 vCPUs (AMD EPYC)."]}